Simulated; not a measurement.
{"formula": "ScCo4Sn6", "space_group": "I-42m", "property": "Mössbauer parameters", "of": {"nucleus": "119Sn"}, "method": {"name": "r²SCAN", "program": "dft", "known_error": "In our tests its isomer shifts missed 27 measured ones by 0.12 mm/s on average, and its splittings were typically a quarter off, and too large for tin(II)."}, "notes": ["The parameters are for atoms at rest. Velocities are for the γ ray of 23.87 keV. The splitting has the sign of eQVzz, for the excited level's tabulated quadrupole moment Q of −132 mb (Stone, IAEA, INDC(NDS)-0833, 2021). A site's number counts its element's sites in the structure's order.", "The hyperfine field rests on the calculated magnetic order, leaves out its orbital and dipolar parts, and isn't given as a value. At Sb in Pd₂MnSb it was 15% too large (Phys. Rev. C 13, OSTI 7362589).", "The isomer shift is against CaSnO₃ or SnO₂, from the density at the nucleus by a straight line that is fitted to the measured shifts of 27 sites. How well it ranks similar crystals hasn't been tested.", "Spin–orbit coupling is left out, which can move the gradients at and beside Sn. In our tests it moved some heavy elements' by next to nothing, and Bi's in Bi₂Se₃ by over half.", "The gradients are those of the magnetic state, whose order, uneven filling of the orbitals or slight distortion can give a site a gradient or an asymmetry that the structure's symmetry forbids.", "The remaining notes are on the crystal's structure and ground state.", "r²SCAN puts the magnetic metals Cr, Fe and Co too low in energy beside many of their compounds, so one that has been made can seem unstable, most of all where that element is among its competing phases. r²SCAN puts grey tin, the reference for Sn, about 0.1 eV per atom too far below white tin, the metal (against the real difference in Mehl et al., arXiv:2010.07168). So a metal's formation energy can be about 0.1 eV too high for each Sn atom, as our fit to measured intermetallics also finds, with a wide scatter. That changes its energy above the hull only where elemental Sn is a competing phase."], "caution": "The crystal's structure or ground state is in some doubt; see the notes after the results.", "structure": {"cell": {"a": 6.589, "c": 9.313}, "sites": [["Sc", "2a", 0, 0, 0], ["Co", "8i", 0.177, 0.177, 0.4284], ["Sn", "4c", 0, 0.5, 0], ["Sn", "8i", 0.1675, 0.1675, 0.7115]], "relaxed_in": "r²SCAN", "starting_structure": "a calculated one from the Open Quantum Materials Database"}, "values": {"sites": {"Sn1": {"isomer_shift_mm_per_s": 1.8, "quadrupole_splitting_mm_per_s": -2.32, "Vzz_1e21_V_per_m2": 26.9, "asymmetry": 0.5, "Vzz_axis": "along c", "contact_hyperfine_field_T": null}, "Sn2": {"isomer_shift_mm_per_s": 1.89, "quadrupole_splitting_mm_per_s": 1.94, "Vzz_1e21_V_per_m2": -23.3, "asymmetry": 0.17, "Vzz_axis": "towards a neighbouring Co", "contact_hyperfine_field_T": null}}, "mean_isomer_shift_mm_per_s": 1.86}, "ground_state": {"method": "r²SCAN", "program": "dft", "energy_above_hull_meV_per_atom": 56, "magnetic_order": "ferromagnetic"}, "notes_on_the_results": {"notes": ["At Sn1 the calculation gives a contact hyperfine field of −8.3 T, counted as positive along the crystal's net spin moment.", "At Sn2 the calculation gives a contact hyperfine field of −3.6 T, counted as positive along the crystal's net spin moment.", "By Löwdin's projections, Sn1's valence shell holds 1.42 s and 2.80 p electrons, of which the p orbital along the axis of Vzz holds 0.74 electrons, and the two across it 1.03 each on average; Sn2's valence shell holds 1.46 s and 2.77 p electrons, of which the p orbital along the axis of Vzz holds 1.08 electrons, and the two across it 0.85 each on average. These counts move charge from anions to cations, so they compare only between sites with like neighbours, and to about 0.03 electron. In our tests such counts followed large changes of a gradient, but not always those of about 10%. In a few test crystals an s electron was worth about +3.6 mm/s of shift, and a p electron −0.4.", "The remaining notes are on the crystal's structure and ground state.", "DFT often gives a metal weak moments that the real one lacks, so this one's may not be real."]}, "run_times": {"this_property": ["r²SCAN single point with electric field gradients, 2 runs (11 atoms, spin-polarised): 49 s (432 k-points) and 84 s (10×10×10 k-mesh) on 16 vCPUs (AMD EPYC).", "r²SCAN single point (11 atoms, 432 k-points, spin-polarised): 44 s on 16 vCPUs (AMD EPYC).", "Together these used 47 vCPU-minutes."]}}